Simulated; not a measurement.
{"formula": "Zr2Ni2GaBi", "space_group": "I-42d", "property": "phonon spectrum", "method": {"name": "harmonic phonons by finite displacements in r²SCAN", "program": "The DFT code for the forces and phonopy 4.13 for the interpolation, with our own scripts for the force constants and sums", "known_error": "In our tests of r²SCAN on insulators without moments, the highest optical frequency at Γ, without any longitudinal shift, was typically 1.3% from the measured one (91 crystals) and the entropy at 298 K 1.2% (62), with nine in ten within about 6 and 4%, but one soft polar mode was 30% too low."}, "notes": ["The force constants are from frozen waves at 4 distinct wavevectors, on a superlattice that is at least 12 Å across.", "The LO–TO splitting is from Born charges and ε∞ found by perturbation theory with r²SCAN.", "The optical frequencies at Γ are without the shift of the longitudinal modes.", "The sums over the modes are given whether or not the crystal survives to each temperature, and leave out anharmonicity and thermal expansion.", "An instability between the calculated wavevectors could be missed, as could a weak one to a uniform strain.", "The Debye temperature is that of a Debye spectrum with the same mean frequency, and can lie far from the usual one, which rests on the sound waves.", "The dispersion's lines are in the reciprocal axes of the conventional cell, and run from Γ up to the wave that doubles the primitive cell. A point with * is interpolated, which is least sure for the lowest branches, and can make a real mode imaginary. At ζ = 0 the longitudinal modes have their shift for that direction.", "Wavevectors q are in the reciprocal axes of the conventional cell.", "The vibrations are calculated without spin–orbit coupling, which can shift them with such heavy atoms.", "The remaining notes are on the crystal's structure and ground state.", "In an intermetallic compound, boride, carbide or silicide of a transition metal, the gap in r²SCAN can be too wide as well as too narrow."], "values": {"has_imaginary_modes": false, "highest_frequency_cm-1": 261, "optical_frequencies_at_gamma_cm-1": [84, 85, 85, 103, 103, 117, 117, 129, 151, 160, 160, 171, 171, 175, 177, 184, 184, 194, 200, 201, 202, 202, 206, 211, 211, 211, 233, 233, 236, 236, 242, 242, 242], "highest_longitudinal_frequency_at_gamma_cm-1": 261, "frequencies_at_zone_boundary_cm-1": {"q = (0, 0, 1)": [66, 66, 68, 68, 97, 97, 101, 101, 109, 109, 136, 136, 150, 150, 161, 161, 179, 179, 182, 182, 182, 182, 205, 205, 206, 206, 221, 221, 227, 227, 237, 237, 241, 241, 252, 252], "q = (1/2, 0, 1/2)": [72, 73, 82, 87, 96, 106, 111, 117, 119, 131, 140, 143, 146, 150, 164, 168, 174, 177, 178, 183, 186, 189, 195, 197, 203, 205, 206, 220, 227, 227, 229, 234, 236, 241, 246, 257], "q = (1/2, 1/2, 0)": [84, 84, 104, 104, 108, 108, 121, 121, 138, 138, 144, 144, 155, 155, 159, 159, 167, 167, 171, 171, 194, 194, 196, 196, 202, 202, 212, 212, 224, 224, 234, 234, 236, 236, 246, 246]}, "dispersion_cm-1": {"(ζ, 0, 0)": {"ζ = 0": [0, 0, 0, 84, 85, 85, 103, 103, 117, 117, 129, 151, 160, 161, 171, 171, 175, 177, 184, 184, 194, 200, 201, 203, 204, 206, 211, 211, 214, 233, 233, 236, 238, 242, 242, 261], "ζ = 1/2*": [67, 69, 80, 92, 95, 108, 109, 114, 126, 131, 136, 145, 148, 156, 164, 166, 172, 177, 179, 181, 185, 189, 192, 199, 202, 202, 210, 219, 225, 229, 231, 234, 236, 239, 248, 257], "ζ = 1": [66, 66, 68, 68, 97, 97, 101, 101, 109, 109, 136, 136, 150, 150, 161, 161, 179, 179, 182, 182, 182, 182, 205, 205, 206, 206, 221, 221, 227, 227, 237, 237, 241, 241, 252, 252]}, "(ζ, ζ, 0)": {"ζ = 0": [0, 0, 0, 84, 85, 85, 103, 103, 117, 117, 129, 151, 160, 161, 171, 171, 175, 177, 184, 184, 194, 200, 201, 203, 204, 206, 211, 211, 214, 233, 233, 236, 238, 242, 242, 261], "ζ = 1/4*": [52, 57, 85, 92, 100, 102, 111, 112, 126, 127, 129, 140, 152, 158, 162, 172, 174, 178, 179, 181, 190, 197, 199, 199, 204, 205, 209, 213, 219, 228, 232, 235, 236, 242, 242, 257], "ζ = 1/2": [84, 84, 104, 104, 108, 108, 121, 121, 138, 138, 144, 144, 155, 155, 159, 159, 167, 167, 171, 171, 194, 194, 196, 196, 202, 202, 212, 212, 224, 224, 234, 234, 236, 236, 246, 246]}, "(0, 0, ζ)": {"ζ = 0": [0, 0, 0, 84, 85, 85, 103, 103, 117, 117, 129, 151, 160, 160, 171, 171, 175, 177, 184, 184, 194, 201, 203, 203, 206, 211, 211, 211, 212, 233, 233, 236, 236, 242, 242, 258], "ζ = 1/2*": [37, 37, 69, 82, 82, 95, 103, 103, 112, 112, 118, 139, 160, 160, 167, 174, 176, 176, 181, 184, 184, 193, 203, 203, 209, 209, 214, 215, 220, 228, 236, 236, 241, 241, 244, 256], "ζ = 1": [66, 66, 68, 68, 97, 97, 101, 101, 109, 109, 136, 136, 150, 150, 161, 161, 179, 179, 182, 182, 182, 182, 205, 205, 206, 206, 221, 221, 227, 227, 237, 237, 241, 241, 252, 252]}}, "density_of_states": {"bin_width_cm-1": 20, "percent_of_modes": [0, 0, 1, 3, 9, 10, 7, 7, 15, 13, 12, 15, 8, 0]}, "mean_frequency_cm-1": 170, "mean_frequency_by_element_cm-1": {"Zr": 173, "Ni": 197, "Ga": 163, "Bi": 115}, "debye_temperature_of_the_mean_frequency_K": 325, "widest_gap_cm-1": 0, "zero_point_energy_meV_per_atom": 31.5, "vibrational_free_energy_meV_per_atom": {"50 K": 31, "100 K": 28, "200 K": 11, "298 K": -18, "600 K": -148, "1000 K": -380}, "vibrational_entropy_J_per_K_mol_atoms": {"50 K": 2.5, "100 K": 9.9, "200 K": 23.2, "298 K": 32.3, "600 K": 49.1, "1000 K": 61.8}, "isochoric_heat_capacity_J_per_K_mol_atoms": {"50 K": 6.1, "100 K": 15.5, "200 K": 21.9, "298 K": 23.5, "600 K": 24.6, "1000 K": 24.8}, "isochoric_specific_heat_at_298_K_J_per_g_K": 0.244, "mean_on_site_force_constant_N_per_m": {"Zr": 175, "Ni": 140, "Ga": 116, "Bi": 189}, "rms_displacement_along_one_axis_at_298_K_Å": {"Zr": 0.066, "Ni": 0.07, "Ga": 0.074, "Bi": 0.064}, "rms_displacement_along_one_axis_at_0_K_Å": {"Zr": 0.035, "Ni": 0.04, "Ga": 0.04, "Bi": 0.028}, "rms_displacement_by_axis_at_298_K_Å": {"Zr": {"c": 0.065, "perpendicular to c": 0.066}, "Ni": {"c": 0.07, "perpendicular to c": 0.07}, "Ga": {"c": 0.07, "perpendicular to c": 0.076}, "Bi": {"c": 0.067, "perpendicular to c": 0.063}}}, "structure": {"cell": {"a": 6.074, "c": 12.105}, "sites": [["Zr", "8c", 0, 0, 0.2413], ["Ni", "8d", 0.2399, 0.25, 0.125], ["Ga", "4a", 0, 0, 0], ["Bi", "4b", 0, 0, 0.5]], "relaxed_in": "r²SCAN", "starting_structure": "a calculated one from the Open Quantum Materials Database"}, "ground_state": {"method": "r²SCAN", "program": "dft", "energy_above_hull_meV_per_atom": 0, "magnetic_order": "none"}, "notes_on_the_results": {"notes": ["The zone's boundary is listed only where a wave doubles the cell. The softest mode there has 62% of its kinetic energy on Bi, 22% on Zr and 13% on Ni, and moves the atoms mostly perpendicular to c. Bi moves furthest.", "The spectrum has no gap wider than 6 cm⁻¹."]}, "run_times": {"this_property": ["r²SCAN single point (12 atoms, 256 k-points): 47 s on 4 vCPUs (Intel Xeon).", "r²SCAN single point, 45 runs: from 20 s (12 atoms, 256 k-points) to 3.1 min (24 atoms, 128 k-points) on 16 vCPUs, summing to 63 min.", "r²SCAN DFPT permittivity and Born charges with their ground state (12 atoms, 200 k-points, further k-points of its own for the field's response): 44 s on 16 vCPUs (AMD EPYC).", "phonopy, phonon spectrum and thermal properties from given force constants (12 atoms): 2 s on 4 vCPUs (AMD EPYC).", "phonopy, phonon density of states from given force constants (12 atoms): 2 s on 4 vCPUs (AMD EPYC).", "phonopy, phonon dispersion from given force constants (12 atoms): 1 s on 4 vCPUs (AMD EPYC).", "Together these used 17 vCPU-hours."]}}